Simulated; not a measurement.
{"formula": "YAgSiS4", "space_group": "P2_1/m", "property": "infrared spectrum", "method": {"name": "r²SCAN, from the harmonic vibrations at Γ and the Born charges", "program": "dft", "known_error": "In our tests of r²SCAN on 200 measured infrared and Raman lines of 41 crystals, half of the frequencies were within 1.6% and nine in ten within 7%, soft ones worst, but no intensity was compared with a measurement."}, "notes": ["By symmetry, the optical modes are 13Ag + 8Bg, seen in Raman spectra alone; and 7Au + 11Bu, seen in infrared spectra alone.", "Only a few kinds of bond are examined in naming a mode's motion, so it may also stretch others.", "The lines are at their harmonic, transverse frequencies, and a negative one is imaginary. Stability away from Γ wasn't calculated. Intensities are areas, averaged over directions and for a mole of the formula as it's written. A relative one has the largest as 100, and is null where symmetry forbids the line. Brackets give the direction of the field that is absorbed. Only the main shares of the kinetic energy are given.", "The remaining notes are on the crystal's structure and ground state.", "r²SCAN puts Cu's and Ag's filled d levels too high, so such a compound's gap is typically 0.6 to 1.1 eV too narrow, and can close."], "caution": "Some of these results are doubtful; see the notes after them.", "values": {"infrared_active_lines": 18, "strongest_line_cm-1": null, "as_calculated_for_the_unstable_structure": {"strongest_line_cm-1": 576, "its_intensity_km_per_mol": 505, "total_intensity_km_per_mol": 2615, "highest_polar_longitudinal_frequency_cm-1": 604, "lines": [{"frequency_cm-1": -91, "symmetry": "Au (∥ b)", "relative_intensity": 20, "raman_active": false, "kinetic_energy": "S 72%, Y 27%"}, {"frequency_cm-1": -29, "symmetry": "Bg", "relative_intensity": null, "raman_active": true, "kinetic_energy": "Y 47%, Ag 32%, S 21%"}, {"frequency_cm-1": -15, "symmetry": "Au (∥ b)", "relative_intensity": 5, "raman_active": false, "kinetic_energy": "Ag 55%, S 38%"}, {"frequency_cm-1": 42, "symmetry": "Ag", "relative_intensity": null, "raman_active": true, "kinetic_energy": "Ag 98%"}, {"frequency_cm-1": 49, "symmetry": "Bu (⊥ b)", "relative_intensity": 4, "raman_active": false, "kinetic_energy": "Ag 69%, S 16%"}, {"frequency_cm-1": 54, "symmetry": "Bg", "relative_intensity": null, "raman_active": true, "kinetic_energy": "Ag 56%, S 27%"}, {"frequency_cm-1": 85, "symmetry": "Ag", "relative_intensity": null, "raman_active": true, "kinetic_energy": "Ag 81%"}, {"frequency_cm-1": 92, "symmetry": "Au (∥ b)", "relative_intensity": 0, "raman_active": false, "kinetic_energy": "S 76%", "motion": "turns SiS₄ groups"}, {"frequency_cm-1": 92, "symmetry": "Bg", "relative_intensity": null, "raman_active": true, "kinetic_energy": "S 76%, Y 15%"}, {"frequency_cm-1": 93, "symmetry": "Ag", "relative_intensity": null, "raman_active": true, "kinetic_energy": "Y 70%, S 24%"}, {"frequency_cm-1": 102, "symmetry": "Ag", "relative_intensity": null, "raman_active": true, "kinetic_energy": "Y 46%, S 32%"}, {"frequency_cm-1": 108, "symmetry": "Bu (⊥ b)", "relative_intensity": 2, "raman_active": false, "kinetic_energy": "Ag 60%, S 19%, Y 19%"}, {"frequency_cm-1": 115, "symmetry": "Bg", "relative_intensity": null, "raman_active": true, "kinetic_energy": "S 71%, Si 25%", "motion": "shifts SiS₄ groups"}, {"frequency_cm-1": 143, "symmetry": "Bg", "relative_intensity": null, "raman_active": true, "kinetic_energy": "S 88%", "motion": "turns SiS₄ groups"}, {"frequency_cm-1": 149, "symmetry": "Au (∥ b)", "relative_intensity": 14, "raman_active": false, "kinetic_energy": "S 77%, Y 18%", "motion": "stretches Y–S and Ag–S"}, {"frequency_cm-1": 151, "symmetry": "Ag", "relative_intensity": null, "raman_active": true, "kinetic_energy": "S 62%, Si 32%", "motion": "shifts SiS₄ groups"}, {"frequency_cm-1": 159, "symmetry": "Bu (⊥ b)", "relative_intensity": 19, "raman_active": false, "kinetic_energy": "S 41%, Y 35%, Si 20%"}, {"frequency_cm-1": 186, "symmetry": "Au (∥ b)", "relative_intensity": 9, "raman_active": false, "kinetic_energy": "S 76%", "motion": "stretches Ag–S and Y–S"}, {"frequency_cm-1": 187, "symmetry": "Bu (⊥ b)", "relative_intensity": 61, "raman_active": false, "kinetic_energy": "Y 50%, S 39%", "motion": "stretches Y–S"}, {"frequency_cm-1": 189, "symmetry": "Ag", "relative_intensity": null, "raman_active": true, "kinetic_energy": "S 56%, Y 34%", "motion": "stretches Y–S"}, {"frequency_cm-1": 196, "symmetry": "Bu (⊥ b)", "relative_intensity": 11, "raman_active": false, "kinetic_energy": "S 82%", "motion": "turns SiS₄ groups"}, {"frequency_cm-1": 214, "symmetry": "Ag", "relative_intensity": null, "raman_active": true, "kinetic_energy": "S 78%, Y 20%", "motion": "turns SiS₄ groups"}, {"frequency_cm-1": 215, "symmetry": "Au (∥ b)", "relative_intensity": 23, "raman_active": false, "kinetic_energy": "S 86%", "motion": "bends SiS₄ groups"}, {"frequency_cm-1": 222, "symmetry": "Bg", "relative_intensity": null, "raman_active": true, "kinetic_energy": "S 83%", "motion": "bends SiS₄ groups"}, {"frequency_cm-1": 233, "symmetry": "Bg", "relative_intensity": null, "raman_active": true, "kinetic_energy": "S 94%", "motion": "bends SiS₄ groups"}, {"frequency_cm-1": 258, "symmetry": "Ag", "relative_intensity": null, "raman_active": true, "kinetic_energy": "S 89%", "motion": "bends SiS₄ groups"}, {"frequency_cm-1": 267, "symmetry": "Bu (⊥ b)", "relative_intensity": 33, "raman_active": false, "kinetic_energy": "S 89%", "motion": "bends SiS₄ groups"}, {"frequency_cm-1": 281, "symmetry": "Bu (⊥ b)", "relative_intensity": 20, "raman_active": false, "kinetic_energy": "S 86%", "motion": "bends SiS₄ groups"}, {"frequency_cm-1": 282, "symmetry": "Ag", "relative_intensity": null, "raman_active": true, "kinetic_energy": "S 94%", "motion": "bends SiS₄ groups"}, {"frequency_cm-1": 304, "symmetry": "Bu (⊥ b)", "relative_intensity": 31, "raman_active": false, "kinetic_energy": "S 83%, Si 16%", "motion": "bends SiS₄ groups"}, {"frequency_cm-1": 305, "symmetry": "Ag", "relative_intensity": null, "raman_active": true, "kinetic_energy": "S 84%", "motion": "bends SiS₄ groups"}, {"frequency_cm-1": 411, "symmetry": "Ag", "relative_intensity": null, "raman_active": true, "kinetic_energy": "S 99%", "motion": "stretches Si–S symmetrically"}, {"frequency_cm-1": 414, "symmetry": "Bu (⊥ b)", "relative_intensity": 0, "raman_active": false, "kinetic_energy": "S 99%", "motion": "stretches Si–S symmetrically"}, {"frequency_cm-1": 467, "symmetry": "Au (∥ b)", "relative_intensity": 88, "raman_active": false, "kinetic_energy": "Si 61%, S 39%", "motion": "stretches Si–S antisymmetrically"}, {"frequency_cm-1": 473, "symmetry": "Bg", "relative_intensity": null, "raman_active": true, "kinetic_energy": "Si 61%, S 39%", "motion": "stretches Si–S antisymmetrically"}, {"frequency_cm-1": 544, "symmetry": "Ag", "relative_intensity": null, "raman_active": true, "kinetic_energy": "Si 64%, S 35%", "motion": "stretches Si–S antisymmetrically"}, {"frequency_cm-1": 544, "symmetry": "Bu (⊥ b)", "relative_intensity": 78, "raman_active": false, "kinetic_energy": "Si 62%, S 38%", "motion": "stretches Si–S antisymmetrically"}, {"frequency_cm-1": 576, "symmetry": "Bu (⊥ b)", "relative_intensity": 100, "raman_active": false, "kinetic_energy": "Si 63%, S 37%", "motion": "stretches Si–S antisymmetrically"}, {"frequency_cm-1": 581, "symmetry": "Ag", "relative_intensity": null, "raman_active": true, "kinetic_energy": "Si 62%, S 38%", "motion": "stretches Si–S antisymmetrically"}]}}, "structure": {"cell": {"a": 6.409, "b": 6.636, "c": 7.487, "beta": 96.02}, "sites": [["Ag", "2e", 0.1518, 0.25, 0.0191], ["Y", "2e", 0.2245, 0.25, 0.5571], ["Si", "2e", 0.7217, 0.25, 0.6896], ["S", "2e", 0.49, 0.25, 0.8631], ["S", "2e", 0.6001, 0.25, 0.4172], ["S", "4f", 0.06, 0.5043, 0.2685]], "relaxed_in": "r²SCAN", "starting_structure": "a calculated one from the Alexandria database"}, "ground_state": {"method": "r²SCAN", "program": "dft", "energy_above_hull_meV_per_atom": 56, "magnetic_order": "none"}, "notes_on_the_results": {"notes": ["The second strongest line, at 467 cm⁻¹, is 88% as strong as the strongest, so a small error could make them change places. No line or strength counts as a value, since the structure is unstable.", "The Born charges, as means over directions and each element's atoms, are 1.29 for Ag, 3.65 for Y, 2.57 for Si and −1.88 for S. A line's dipole needn't follow from the mean Born charges, since their principal values run from 1.81 to 3.47 for Si and from −2.74 to −0.74 for S.", "An imaginary frequency means that in r²SCAN the crystal would distort along that vibration. Moving the atoms along the vibration at 91i cm⁻¹ would lower the space group to P2_1."]}, "run_times": {"this_property": ["r²SCAN DFPT Γ-point phonons, permittivity and Born charges with their ground state (14 atoms, 48 k-points, further k-points of its own for the field's response): 62 s on 16 vCPUs (Intel Xeon)."]}}